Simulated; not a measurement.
{"formula": "BeI2", "space_group": "Ibam", "property": "band gap", "method": {"name": "HSE06, without phonons or spin–orbit coupling, but for the values that name the coupling", "program": "dft", "known_error": "In our tests on ten ionic halides to which it gave 4 to 6 eV, HSE06 was 1.1 to 2.6 eV narrower than the measured band gap."}, "notes": ["HSE06's band edges were sought on its k-mesh, at points where the ground state's bands lie at or near their edges, and where its own levels pointed to a narrower gap. So a place that symmetry doesn't fix is usually taken from those bands, and is only rough.", "The change that spin–orbit coupling makes to the gap is from HSE06 made self-consistent with it.", "Coordinates of k are in the reciprocal axes of the conventional cell.", "The remaining notes are on the crystal's structure and ground state.", "A real form can lie above another if it is made at high pressure or temperature. DFT can also misrank two forms, as r²SCAN puts rutile above anatase, and hcp Co above bcc."], "caution": "The crystal's structure or ground state is in some doubt; see the notes after the results.", "values": {"band_gap_eV": 4.78, "gap_type": "indirect", "valence_top_at": "Γ", "conduction_bottom_at": "near k = (0, 1, 0.14)", "least_direct_gap_eV": 4.98, "least_direct_gap_at": "Γ", "band_gap_with_spin_orbit_eV": 4.39, "least_direct_gap_with_spin_orbit_eV": 4.6}, "structure": {"cell": {"a": 5.985, "b": 11.329, "c": 6.01}, "sites": [["Be", "4a", 0, 0, 0.25], ["I", "8j", 0.224, 0.1186, 0]], "relaxed_in": "r²SCAN+rVV10", "starting_structure": "a measured one from the Crystallography Open Database"}, "ground_state": {"method": "r²SCAN+rVV10", "program": "dft", "energy_above_hull_meV_per_atom": 13, "band_gap_eV": 4.21, "band_gap_with_spin_orbit_eV": 3.87, "magnetic_order": "none"}, "notes_on_the_results": {"notes": ["The remaining notes are on the crystal's structure and ground state.", "The crystal lies 13 meV per atom above another structure of this formula, a measured one (COD 1526855) in space group I4_1/acd."]}, "run_times": {"this_property": ["HSE06 single point with band energies, 2 runs (6 atoms): 9 s (16 k-points, bands at 2 k-points) and 15 s (32 k-points, bands at 7 k-points) on 16 vCPUs (AMD EPYC).", "HSE06+SOC single point with band energies (6 atoms, 16 k-points, bands at 2 k-points): 54 s on 16 vCPUs (AMD EPYC).", "Together these used 21 vCPU-minutes."]}}